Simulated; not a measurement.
{"formula": "KLaTiO4", "space_group": "P4/nmm", "property": "band gap under pressure", "method": {"name": "r²SCAN, from cells of slightly less and more volume with the shape and atoms relaxed, at 0 K", "program": "dft", "known_error": "In our tests of r²SCAN on nine mostly stiff crystals without moments, the gap's dE/d ln V was on average 1.0 eV from the measured one and its dE/dP 7 meV per GPa, though a soft crystal's error per GPa can be many times that."}, "notes": ["The remaining notes are on the crystal's structure and ground state.", "The gap in r²SCAN is typically 20 to 30% too narrow, by our tests."], "structure": {"origin_choice": 2, "cell": {"a": 3.834, "c": 13.51}, "sites": [["K", "2c", 0.25, 0.25, 0.0928], ["La", "2c", 0.25, 0.25, 0.3947], ["Ti", "2c", 0.25, 0.25, 0.7592], ["O", "2c", 0.25, 0.25, 0.5688], ["O", "2c", 0.25, 0.25, 0.888], ["O", "4f", 0.75, 0.25, 0.2718]], "relaxed_in": "r²SCAN", "starting_structure": "a measured one from the Crystallography Open Database"}, "values": {"gap_slope_with_pressure_meV_per_GPa": 19.3, "gap_slope_with_log_volume_eV": -1.95, "least_direct_gap_slope_with_log_volume_eV": -2.12, "hydrostatic_bulk_modulus_GPa": 101}, "ground_state": {"method": "r²SCAN", "program": "dft", "energy_above_hull_meV_per_atom": 0, "band_gap_eV": 2.9, "magnetic_order": "none"}, "notes_on_the_results": {"notes": ["With 2% less and more volume (steps of 0.02 in ln V), and the shape and atoms relaxed, the pressure changes by +2.20 and −1.83 GPa, which is a bulk modulus of 101 GPa. Each 1% of volume changes a by 0.25% and c by 0.51%.", "The r²SCAN gap changes by +41 meV when squeezed and by −37 meV when stretched, so dE/d ln V is −1.95 eV and dE/dP is 19.3 meV per GPa.", "The least direct gap changes by +46 meV when squeezed and by −39 meV when stretched, so its dE/d ln V is −2.12 eV and its dE/dP is 21.1 meV per GPa."]}, "run_times": {"this_property": ["r²SCAN relaxation in a fixed cell, 7 runs (14 atoms, 196 k-points): from 9 s (3 steps) to 15 s (5 steps) on 16 vCPUs (AMD EPYC), summing to 87 s.", "r²SCAN single point with band energies, 3 runs (14 atoms, 50 k-points, bands at 26 k-points): 11 to 12 s each on 4 vCPUs (AMD EPYC), summing to 35 s.", "Together these used 26 vCPU-minutes."]}}